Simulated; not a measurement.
{"formula": "C20H28Ag2N4O10S2", "space_group": "P-1", "property": "orbital make-up of the electronic states", "method": {"name": "r²SCAN+rVV10, with Löwdin's projections of the states", "program": "our DFT code", "known_error": "In our tests on 61 crystals, our DFT code and VASP agreed within 0.05 eV on a centre and 1 point on a share nine times in ten, but another choice of orbitals often changes a share by 10 to 60% of itself, and typically moves a centre by 0.1 eV, or by 0.3 for an early metal's d and 0.7 for a metal's p."}, "notes": ["Our DFT code projects the states on free atoms' orbitals, made orthogonal by Löwdin's method, and our own script averages over energy, so counts and shares are approximate.", "A shell's centre is the mean energy of the middle 80% of its filled states, over all its element's atoms, and its marks are the means around their 10% and 90% points. Its count includes its share of the bonds, so a formally empty shell has one too.", "Energies are from the valence-band top, and states are counted down to −12 eV. A shell may have gaps between its marks, so its centre is a mean and needn't be a level. Weight in a distant band can pull a mark far out, and the centre too.", "The shares of the highest filled and the lowest empty state are means over any states that are degenerate with them. Those within 0.3 eV can differ, since a flatter band nearby can outweigh that state.", "The rest of the states lies in shells that aren't named, such as most elements' outer s, or in no orbital, as between the atoms. Most metals' empty p shells aren't projected on, so their neighbours' counts and shares take in part of that weight.", "The remaining notes are on the crystal's structure and ground state.", "r²SCAN+rVV10 puts Cu's and Ag's filled d levels too high, so such a compound's gap is typically 0.6 to 1.1 eV too narrow, and can close."], "caution": "Some of these results are doubtful; see the notes after them.", "values": {"filled_shells": {"Ag 4d": {"electrons_per_atom": 9.9, "centre_eV": -2.21, "lower_mark_eV": -3.8, "upper_mark_eV": -0.7}, "C 2p": {"electrons_per_atom": 2.8, "centre_eV": -5.47, "lower_mark_eV": -9.7, "upper_mark_eV": -1.9}, "O 2p": {"electrons_per_atom": 4.7, "centre_eV": -4.33, "lower_mark_eV": -8.7, "upper_mark_eV": -1.8}, "N 2p": {"electrons_per_atom": 2.7, "centre_eV": -6.46, "lower_mark_eV": -10.0, "upper_mark_eV": -2.0}, "H 1s": {"electrons_per_atom": 0.6, "centre_eV": -6.55, "lower_mark_eV": -10.0, "upper_mark_eV": -3.7}, "S 3p": {"electrons_per_atom": 3.9, "centre_eV": -3.6, "lower_mark_eV": -7.1, "upper_mark_eV": -0.5}}, "shares_within_0.3_eV_of_the_valence_band_top_percent": {"S 3p": 39, "Ag 4d": 34, "C 2p": 8, "O 2p": 7, "N 2p": 4, "H 1s": 2, "the rest": 5}, "shares_within_0.3_eV_of_the_conduction_band_bottom_percent": {"C 2p": 59, "N 2p": 25, "O 2p": 5, "S 3p": 3, "H 1s": 2, "Ag 4d": 1, "the rest": 7}, "shares_of_the_highest_filled_state_percent": {"S 3p": 44, "Ag 4d": 31, "C 2p": 10, "O 2p": 6, "N 2p": 3, "H 1s": 2, "the rest": 4}, "shares_of_the_lowest_empty_state_percent": {"C 2p": 63, "N 2p": 22, "S 3p": 3, "H 1s": 3, "O 2p": 1, "Ag 4d": 1, "the rest": 8}}, "structure": {"cell": {"a": 5.011, "b": 10.451, "c": 12.546, "alpha": 81.46, "beta": 77.85, "gamma": 80.76}, "sites": [["Ag", "2i", 0.2087, 0.4081, 0.3545], ["C", "2i", -0.006, 0.1664, 0.5728], ["C", "2i", 0.0675, 0.6413, 0.0336], ["C", "2i", 0.1689, 0.5557, 0.1158], ["C", "2i", 0.1618, 0.3528, 0.7491], ["C", "2i", 0.1616, 0.2683, 0.9372], ["C", "2i", 0.2553, 0.0809, 0.5351], ["C", "2i", 0.2788, 0.3533, 0.6289], ["C", "2i", 0.2785, 0.2654, 0.8267], ["C", "2i", 0.3582, 0.0755, 0.4232], ["C", "2i", 0.3993, 0.0048, 0.6114], ["O", "2i", 0.0134, 0.774, 0.7744], ["O", "2i", 0.1984, 0.9578, 0.1189], ["O", "2i", 0.2805, 0.6755, 0.642], ["O", "2i", 0.3518, 0.9189, 0.8981], ["O", "2i", 0.441, 0.7015, 0.7838], ["N", "2i", 0.0576, 0.5582, 0.2221], ["N", "2i", 0.24, 0.7181, 0.7335], ["H", "2i", 0.0874, 0.8581, 0.3398], ["H", "2i", 0.0119, 0.0042, 0.1245], ["H", "2i", 0.1624, 0.8399, 0.4743], ["H", "2i", 0.1663, 0.6372, 0.9485], ["H", "2i", 0.2403, 0.9287, 0.0458], ["H", "2i", 0.2462, 0.2004, 0.9997], ["H", "2i", 0.2461, 0.1327, 0.3629], ["H", "2i", 0.3439, 0.4812, 0.0974], ["H", "2i", 0.3205, 0.0083, 0.6987], ["H", "2i", 0.3559, 0.4461, 0.5955], ["H", "2i", 0.3918, 0.8377, 0.8644], ["H", "2i", 0.4476, 0.2744, 0.6135], ["H", "2i", 0.4583, 0.1961, 0.8013], ["H", "2i", 0.5255, 0.9572, 0.8825], ["S", "2i", 0.0227, 0.3413, 0.5493]], "relaxed_in": "r²SCAN+rVV10", "starting_structure": "a measured one from the Crystallography Open Database"}, "ground_state": {"method": "r²SCAN+rVV10", "program": "our DFT code", "energy_above_hull_meV_per_atom": 299, "magnetic_order": "none"}, "notes_on_the_results": {"notes": ["What a shell has below the lowest energy that is counted, as in the 2s bands of N, O and F, is left out, so its count can be short. That limit may run through a band here, so the marks and centres of N 2p may depend on it.", "The remaining notes are on the crystal's structure and ground state.", "Its volume ends 7% smaller than in the measured structure from which it began. The calculation leaves out thermal and zero-point expansion."]}, "run_times": {"this_property": ["Our DFT code, r²SCAN+rVV10 single point with density of states (66 atoms, 45 k-points, 360-point k-mesh for the density of states): 3.1 min on 16 vCPUs (AMD EPYC)."]}}